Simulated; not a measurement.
{"formula": "V6W5Ru", "space_group": "Immm", "property": "Bader charges", "method": {"name": "r²SCAN, with Bader's analysis of the density", "program": "our DFT code", "known_error": "In our tests on over 100 crystals, our DFT code's and VASP's mean charges of an element differed by 0.01 e in the median, and by about 0.3 e at most, in perchlorates, where our DFT code's match a calculation with all the electrons."}, "notes": ["A Bader charge is not an oxidation state: in a salt it's usually smaller, and in an alloy it also counts how the atoms share the space.", "Our own script averages the atoms' charges, and gives any maximum of the density on a bond between two like atoms of a non-metal or metalloid to those atoms.", "Electrons between the atoms, as in an electride, count as an atom's unless the density has a maximum there.", "The values leave out spin–orbit coupling."], "structure": {"cell": {"a": 4.319, "b": 6.107, "c": 12.944}, "sites": [["V", "4g", 0, 0.2511, 0], ["V", "8l", 0, 0.2493, 0.3342], ["W", "2b", 0, 0.5, 0.5], ["W", "4i", 0, 0, 0.1663], ["W", "4j", 0.5, 0, 0.3336], ["Ru", "2c", 0.5, 0.5, 0]], "relaxed_in": "r²SCAN", "starting_structure": "a calculated one from the Alexandria database"}, "values": {"mean_charges_e": {"V": 0.8, "W": -0.7, "Ru": -1.29}, "mean_basin_volumes_Å3": {"V": 10.0, "W": 18.5, "Ru": 18.6}}, "ground_state": {"method": "r²SCAN", "program": "our DFT code", "energy_above_hull_meV_per_atom": 18, "magnetic_order": "none"}, "run_times": {"this_property": ["Our DFT code, r²SCAN single point with Bader charges (12 atoms, 540 k-points): 15 s on 16 vCPUs (AMD EPYC)."]}}